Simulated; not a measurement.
{"series": "Knocking Hf, kicked with one shared ligand, off hydroxylated monoclinic HfO₂(001), with 7.6 bridging OH per nm², along the normal, after a modification (6 in the cell, or 5.7 per nm²)", "what_changes": "the modifier, and with it the site", "about": "These values are gathered from the members' own records, and the series may have further members that aren't given here. A pair of members is compared in the methods that have both. The methods disagree on it if two put it in opposite orders, each by more than any stated margin, and it's otherwise too close to tell if one is within that margin. Signs are counted likewise. A percentage is null where the mean size is within the margin. Agreement between methods doesn't show that they're right.", "quantities": [{"quantity": "the least kick that takes it off, in eV", "methods_and_checks": ["Molecular dynamics in r²SCAN in VASP, on few k-points, with each threshold found to within 3%. Where surfaces are compared, each has one site, chosen for its few bonds to the host, and beside a foreign atom if any is. It needn't be the easiest site. A group's atoms all get the same velocity, and the threshold for a recoil of just one of them could be quite different. A sample was searched again in other functionals. Three thresholds in r²SCAN were checked against electron-beam damage. A threshold's largest part is the energy to free an atom, which was checked by 24 elements' cohesive energies, without zero-point or spin–orbit terms. In r²SCAN those are a mean of 0.36 eV (6%) off, and the differences between elements 0.51 eV (25%), of which 94% have the right sign. The three thresholds meet the marks that were set beforehand, and those differences miss theirs, of 20%. Neither check has a surface of this sort, so it's unchecked."], "members": [{"member": "OH replaced by Br: HfBr from atom 105, with 6 bonds to Br, Hf and O", "note": "HfBr₂O leaves. Its own record lists doubts.", "r²SCAN": 15.6}, {"member": "OH replaced by Cl: HfCl from atom 66, with 6 bonds to Cl, Hf and O", "note": "HfCl₂O leaves. Its own record lists doubts.", "r²SCAN": 13.4}, {"member": "OH replaced by F: HfF from atom 97, with 6 bonds to F, Hf and O", "note": "HfF₂O leaves. Its own record lists doubts.", "r²SCAN": 16.0}]}, {"quantity": "the frozen removal energy, in eV", "methods_and_checks": ["In VASP, on few k-points. The energy to take the kicked atoms far away with every atom frozen, theirs and the slab's, as single points on the r²SCAN structure. The slab and the free atoms are each neutral, and each the lowest that a few starting spins led to. The other methods start from r²SCAN's electronic states, and only rVV10 has long-range dispersion. Nothing relaxes, so it's more than a desorption energy. It can't be measured."], "members": [{"member": "OH replaced by Br: HfBr from atom 105, with 6 bonds to Br, Hf and O", "note": "Its own record lists doubts.", "r²SCAN": 18.73, "r²SCAN+rVV10": 19.26, "PBEsol": 18.66, "RPBE": 16.21, "HSE06": 18.77}, {"member": "OH replaced by Cl: HfCl from atom 66, with 6 bonds to Cl, Hf and O", "note": "Its own record lists doubts.", "r²SCAN": 19.16, "r²SCAN+rVV10": 19.64, "PBEsol": 19.11, "RPBE": 16.69, "HSE06": 19.09}, {"member": "OH replaced by F: HfF from atom 97, with 6 bonds to F, Hf and O", "note": "Its own record lists doubts.", "r²SCAN": 20.67, "r²SCAN+rVV10": 21.08, "PBEsol": 20.68, "RPBE": 18.04, "HSE06": 20.48}], "agreement": {"margin": 0.1, "all methods": {"on_each_member's_sign": {"agree": 3, "disagree": 0}, "on_each_pair's_order": {"agree": 3, "disagree": 0}}, "r²SCAN+rVV10 against r²SCAN": {"on_each_member's_sign": {"agree": 3, "disagree": 0}, "on_each_pair's_order": {"agree": 3, "disagree": 0}, "mean_difference": 0.473, "mean_absolute_difference_as_percent_of_the_mean_size": 2.4, "mean_absolute_difference_in_changes_between_members_as_percent_of_their_mean_size": 6.2}, "PBEsol against r²SCAN": {"on_each_member's_sign": {"agree": 3, "disagree": 0}, "on_each_pair's_order": {"agree": 3, "disagree": 0}, "mean_difference": -0.0367, "mean_absolute_difference_as_percent_of_the_mean_size": 0.2, "mean_absolute_difference_in_changes_between_members_as_percent_of_their_mean_size": 4.1}, "RPBE against r²SCAN": {"on_each_member's_sign": {"agree": 3, "disagree": 0}, "on_each_pair's_order": {"agree": 3, "disagree": 0}, "mean_difference": -2.54, "mean_absolute_difference_as_percent_of_the_mean_size": 13.0, "mean_absolute_difference_in_changes_between_members_as_percent_of_their_mean_size": 8.2}, "HSE06 against r²SCAN": {"on_each_member's_sign": {"agree": 3, "disagree": 0}, "on_each_pair's_order": {"agree": 3, "disagree": 0}, "mean_difference": -0.0733, "mean_absolute_difference_as_percent_of_the_mean_size": 0.5, "mean_absolute_difference_in_changes_between_members_as_percent_of_their_mean_size": 11.9}}}]}